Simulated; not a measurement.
{"formula": "Mn5FeCo4", "space_group": "P4/mmm", "property": "magnetic ground state among collinear orders", "method": {"name": "r²SCAN", "program": "dft", "known_error": "On metals of V to Ni other than oxides and halides in our tests, it told rightly whether a magnet has a net moment or is an antiferromagnet in 82 of 96, made strong magnets' net moments 14% too large on average, and gave moments to 13 of 22 that have no magnetic order. Its competing phases and elements may have used one too. Put on one zero, their energies agreed within 0.13 meV per atom in nine of ten, but about one magnetic run in fifty ended in another state."}, "notes": ["The moments are spins alone, and a site's is that within a sphere whose radius is about 0.4 of its atom's shortest bond.", "A label such as Mn1 counts that element's sites, in the structure's order.", "The polarisation is averaged over about 0.1 eV.", "Moments that are too large can reverse the polarisation's sign, as they do in iron.", "r²SCAN puts the magnetic metals Cr, Fe and Co too low in energy beside many of their compounds, so one that has been made can seem unstable, most of all where that element is among its competing phases.", "In our tests r²SCAN made most magnetic metals' net moments too large, a few by over half. A weak moment can be several times too large, and even a large one may not be real.", "r²SCAN's large moments on Mn made several metals' volumes over 5% too large in our tests."], "caution": "Some of these results are doubtful; see the notes after them.", "structure": {"cell": {"a": 2.89, "c": 14.207}, "sites": [["Mn", "1a", 0, 0, 0], ["Mn", "2g", 0, 0, 0.1969], ["Mn", "2g", 0, 0, 0.3939], ["Fe", "1d", 0.5, 0.5, 0.5], ["Co", "2h", 0.5, 0.5, 0.0978], ["Co", "2h", 0.5, 0.5, 0.2995]], "relaxed_in": "r²SCAN", "starting_structure": "a calculated one from the Alexandria database"}, "values": {"magnetic_order": "ferrimagnetic", "kind_of_order_is_decided_in_this_method": false, "net_moment_μB_per_formula_unit": 18.16, "magnetisation_T": 1.78, "site_moments_μB": {"Mn1": 2.98, "Mn2": 3.22, "Mn3": 3.16, "Fe": -2.67, "Co1": 1.17, "Co2": 1.56}, "spin_polarisation_at_fermi_level_percent": 65, "list_of_orders": [{"order": "parallel spins on Mn1, Mn2, Mn3 and Co2 with Fe opposed (0.6 μB on Fe)", "energy_meV_per_magnetic_atom": 0}, {"order": "the ground state's order (spins opposed in none of the Co1–Mn2 pairs at 2.46 Å, none of the Co2–Mn3 pairs at 2.46 Å, none of the Co1–Mn1 pairs at 2.46 Å, none of the Co2–Mn2 pairs at 2.47 Å and all of the Fe–Mn3 pairs at 2.49 Å)", "energy_meV_per_magnetic_atom": 8.3}, {"order": "parallel spins", "energy_meV_per_magnetic_atom": 32}, {"order": "spins opposed in all of the Co1–Mn2 pairs at 2.46 Å, none of the Co2–Mn3 pairs at 2.46 Å, none of the Co1–Mn1 pairs at 2.46 Å, none of the Co2–Mn2 pairs at 2.47 Å and all of the Fe–Mn3 pairs at 2.49 Å", "energy_meV_per_magnetic_atom": 81}]}, "ground_state": {"method": "r²SCAN", "program": "dft", "energy_above_hull_meV_per_atom": 166}, "notes_on_the_results": {"notes": ["By their coarse meshes of k-points, the list's energies can be several meV off.", "The magnetic order is undecided, since the lowest states are too close to rank with confidence. One of them has a net moment of 19.2 μB per formula unit, and the values are for another. Spins are parallel out to 2.51 Å, and opposed in all of the Fe–Mn3 pairs at 2.54 Å and in none of the Co1–Co1 pairs at 2.78 Å.", "This is the lowest state found from 57 collinear starts. The list's distances and energies, per Mn or Fe or Co atom, are from rougher runs with fewer k-points, on the structure relaxed from parallel spins. With the two compared states relaxed and with the full k-points, this state lies 0.8 meV per Mn or Fe or Co atom below the state whose large Mn and Co spins are parallel. The list leaves out further states, from +74 up."]}}